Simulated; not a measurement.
{"formula": "Sr3In3Al", "space_group": "C2/m", "property": "relaxed structure and formation energy", "method": {"name": "r²SCAN", "program": "dft", "known_error": "On alloys and other crystals with few anions or none in our tests, it missed measured formation enthalpies by 0.05 eV per atom and volumes by 1.5% on average. Its competing phases and elements may have used any of our builds. Put on one zero, their energies agreed within 0.13 meV per atom in nine of ten, but about one magnetic run in fifty ended in another state."}, "notes": ["A learned potential took the relaxation's first steps, and DFT finished it. No distortion of lower symmetry was looked for, except any that an order of spins or orbitals brings, so the crystal may be unstable against one.", "The hull is built from a list of measured and predicted phases of these elements, in the same method. Most of those were relaxed by a learned potential and then loosely by DFT, which in a few left the potential's cell as it was.", "The states at the Fermi level are averaged over about 0.1 eV.", "A label such as Sr1 counts that element's sites, in the structure's order.", "The formation energy is relative to fcc Sr (ferromagnetic in r²SCAN, unlike the real metal; the moments lower that metal by about 8 meV per Sr atom), tetragonal In and fcc Al.", "Our list of phases has no other structure of this formula, so none was compared."], "values": {"formation_energy_eV_per_atom": -0.505, "energy_above_hull_meV_per_atom": 15, "cohesive_energy_eV_per_atom": 2.82, "band_gap_eV": 0.0, "states_at_fermi_level_per_eV_per_atom": 0.63, "unenhanced_sommerfeld_coefficient_mJ_per_K2_per_mol_of_atoms": 1.5, "density_g_per_cm3": 4.64, "volume_Å3_per_atom": 32.4, "magnetic_order": "none", "dimensions_of_bonding": 3, "is_polar": false, "nearest_neighbours_Å": {"In–Al": 2.83, "In–In": 2.99, "Sr–In": 3.39}, "neighbours": {"Sr1": "7 In at 3.39 to 3.76 Å, 4 Al (2 at 3.44, 1 at 3.64 and 1 at 3.78 Å) and 4 Sr (1 at 4.08, 2 at 4.25 and 1 at 4.27 Å)", "Sr2": "7 In at 3.48 to 3.56 Å and 6 Sr (1 at 4.19, 1 at 4.27 and 4 at 4.31 Å)", "Sr3": "6 In at 3.49 to 3.57 Å, 2 Al at 3.61 Å and 6 Sr at 4.19 to 4.31 Å", "In1": "3 Al (2 at 2.83 and 1 at 2.97 Å), 1 In at 3.29 Å and 6 Sr at 3.39 to 3.76 Å", "In2": "2 In at 2.99 and 3.04 Å (108° apart) and 7 Sr at 3.48 to 3.56 Å", "In3": "1 Al at 2.86 Å, 1 In at 3.04 Å (Al–In–In 113°) and 7 Sr at 3.47 to 3.56 Å", "Al": "4 In (2 at 2.83, 1 at 2.86 and 1 at 2.97 Å) and 6 Sr at 3.44 to 3.78 Å"}, "lowest_mixture_of_other_formulas": [{"formula": "SrIn", "space_group": "Fdd2", "share_of_atoms": 0.571, "formation_energy_eV_per_atom": -0.564, "structure_is_from": "the Materials Project"}, {"formula": "SrAl2", "space_group": "Imma", "share_of_atoms": 0.214, "formation_energy_eV_per_atom": -0.3, "structure_is_from": "the Materials Project"}, {"formula": "SrIn2", "space_group": "P6_3/mmc", "share_of_atoms": 0.214, "formation_energy_eV_per_atom": -0.621, "structure_is_from": "the Materials Project"}], "energy_above_that_mixture_meV_per_atom": 15}, "structure": {"cell": {"a": 12.243, "b": 4.769, "c": 16.558, "beta": 110.19}, "sites": [["Sr", "4i", 0.0297, 0, 0.3862], ["Sr", "4i", 0.1061, 0, 0.9211], ["Sr", "4i", 0.2469, 0, 0.2326], ["In", "4i", 0.3569, 0, 0.4623], ["In", "4i", 0.391, 0, 0.9226], ["In", "4i", 0.4604, 0, 0.7632], ["Al", "4i", 0.2643, 0, 0.6064]], "relaxed_in": "r²SCAN", "before_relaxation": {"source": "a calculated one from the Alexandria database", "space_group": "C2/m", "cell": {"a": 12.251, "b": 4.799, "c": 16.581, "beta": 110.02}, "sites": [["Sr", "4i", 0.0296, 0, 0.386], ["Sr", "4i", 0.1054, 0, 0.9203], ["Sr", "4i", 0.2471, 0, 0.2331], ["In", "4i", 0.3568, 0, 0.462], ["In", "4i", 0.3891, 0, 0.9226], ["In", "4i", 0.4617, 0, 0.7627], ["Al", "4i", 0.2636, 0, 0.6069]]}}, "notes_on_the_results": {"notes": ["The relaxed crystal is itself among the listed phases, one from Alexandria.", "No lower state came from starting with parallel or opposed spins."]}, "run_times": {"relaxation_and_ground_state": ["The learned potential PET-MAD, first guess at the structure, which DFT may not use (14 atoms): 12 s on 4 vCPUs (AMD EPYC).", "r²SCAN single point (14 atoms, 25 k-points, spin-polarised): 30 s on 4 vCPUs (AMD EPYC).", "r²SCAN single point, 10 runs: from 8 s (14 atoms, 108 k-points, light settings) to 38 s (28 atoms, 60 k-points, spin-polarised, light settings) on 16 vCPUs (AMD EPYC), summing to 3.1 min.", "r²SCAN relaxation (14 atoms, 108 k-points, 6 steps): 20 s on 16 vCPUs (AMD EPYC).", "r²SCAN single point with band energies (14 atoms, 120 k-points, bands at 168 k-points): 28 s on 16 vCPUs (AMD EPYC).", "Together these used 66 vCPU-minutes."]}}